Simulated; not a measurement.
{"formula": "Sr3SbBO3", "space_group": "P6_3/mmc", "property": "point defect", "of": {"defect": "N on O's site"}, "method": {"name": "HSE06 supercell at one k-point, with the atoms held where r²SCAN left them after a search in PBEsol, and corrected for its size", "program": "VASP 6.6.1, with our DFT code for the band gap and the permittivities, and pydefect 0.10.1 for the correction", "known_error": "Only two deep acceptors' levels were checked, which were 0.06 and 0.13 eV deeper than measured; it binds localised holes less deeply than our study in r²SCAN, by up to 2 eV in the widest gaps."}, "notes": ["Charges from +1 to −1 were calculated, in a supercell of 64 atoms whose images lie 10.7 Å apart. There, at one mean-value k-point, away from Γ, VASP relaxed eight defect structures with PBEsol, and then, with r²SCAN, the best at each charge that the defect held. A relaxation stops, often at its first step in the second functional, once it is predicted to gain under 4 meV more in the first or 8 meV in the second, and that gain is counted. One that runs out of steps may have up to 50 meV left. The size correction (after Kumagai and Oba) uses a static permittivity of 10.4 to 11.3 by axis.", "Only the nearest neighbours are listed, so longer bonds may be left out.", "The remaining notes are on the crystal's structure and ground state.", "The gap in r²SCAN is typically 20 to 30% too narrow, by our tests.", "With spin–orbit coupling a gap in r²SCAN is usually too narrow, so it needn't be nearer the real one than the gap without."], "caution": "Some of these results are doubtful; see the notes after them.", "values": {"host_band_gap_eV": 2.93, "stable_charges": [0, -1], "further_charges_may_be_stable": true, "transition_levels": [{"charges": "0/-1", "above_valence_band_eV": null, "below_conduction_band_eV": null}]}, "structure": {"cell": {"a": 5.344, "c": 13.673}, "sites": [["Sr", "2b", 0, 0, 0.25], ["Sr", "4f", "1/3", "2/3", 0.6112], ["Sb", "2a", 0, 0, 0], ["B", "2c", "1/3", "2/3", 0.25], ["O", "6h", 0.4829, 0.9658, 0.25]], "relaxed_in": "r²SCAN", "starting_structure": "a calculated one, made by putting other elements into a structure from the Materials Project or the Crystallography Open Database and relaxing it with the learned potential PET-OMat"}, "ground_state": {"method": "r²SCAN", "program": "our DFT code", "energy_above_hull_meV_per_atom": 0, "magnetic_order": "none"}, "notes_on_the_results": {"notes": ["VASP then ran HSE06 on two of the defect's structures and on the perfect cell, with the atoms held. Those are the states that were stable in r²SCAN or might become so, and the hybrid hasn't tested any other charge. The valence-band top is the perfect cell's highest level, moved by r²SCAN's step from its k-point to the true top, and the gap of 2.9 eV is HSE06's by our DFT code. These values leave out spin–orbit coupling, which narrows the ground state's gap by 0.15 eV.", "As the Fermi level rises through the gap, the defect's charge goes from 0 to −1. (0/−1) isn't settled: at a charge of 0, the study in r²SCAN, with self-interaction taken out, traps its hole, and the hybrid binds it less than that study does, and by under 0.6 eV if at all, on a structure from that study. It isn't known whether the defect can turn positive.", "Counting from the valence-band top, the study from r²SCAN's energies, in the same gap, has (0/−1) at 0.93 eV. That study's energy at a charge of 0 isn't plain r²SCAN's, whose self-interaction tends to spread a carrier. The trapped hole's energy is taken from its orbital, as calculated in the same structure without that carrier.", "At a charge of −1, it has 1 B at 1.40 Å, where O had 1 B at 1.38 Å.", "With self-interaction taken out, the study in r²SCAN traps a hole 0.93 eV from the valence-band top, at a charge of 0. Methods can differ by half an eV or more on such a carrier, even on one structure.", "These further numbers aren't settled. A state at a charge of 0 isn't counted, since a carrier is bound less than in r²SCAN with its self-interaction taken out. If it is counted, then by HSE06's own states, at 0 and −1, (0/−1) lies 0.41 eV above the valence-band top.", "No starting structure put a second hole into the first one's distortion, so a state with two may lie lower than any here, which would deepen its level or add one.", "HSE06 often makes so wide a gap too narrow, by a few tenths of an eV or, in the widest, by over 2 eV, so levels may lie further from one edge or both than is given, and one just inside the true gap may be missed."]}, "run_times": {"this_property": ["Our DFT code, r²SCAN single point (16 atoms, 50 k-points): 6 s on 4 vCPUs (AMD EPYC 9R45).", "Our DFT code, HSE06 single point with band energies (16 atoms, 50 k-points, bands at 3 k-points): 56 s on 16 vCPUs (AMD EPYC).", "Our DFT code, r²SCAN single point with band energies (16 atoms, 108 k-points, bands at 4 k-points): 11 s on 4 vCPUs (Intel Xeon Platinum 8375C).", "Our DFT code, r²SCAN DFPT Γ-point phonons, permittivity and Born charges with their ground state (16 atoms, 50 k-points, further k-points of its own for the field's response): 5.2 min on 4 vCPUs (Intel Xeon Platinum 8175M).", "pydefect, finite-size charge corrections, 17 runs: 2 to 4 s each on 4 vCPUs, summing to 42 s.", "Its runs, timed or not, include those on the perfect crystal, and the semilocal search for the defect's structures."]}}